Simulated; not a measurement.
{"formula": "Y4Ru3Pd", "space_group": "P4/mmm", "property": "relaxed structure and formation energy", "method": {"name": "r²SCAN", "program": "dft", "known_error": "On alloys and other crystals with few anions or none in our tests, it missed measured formation enthalpies by 0.05 eV per atom and volumes by 1.5% on average. Its competing phases and elements may have used any of our builds. Put on one zero, their energies agreed within 0.13 meV per atom in nine of ten, but about one magnetic run in fifty ended in another state."}, "notes": ["A learned potential took the relaxation's first steps, and DFT finished it. No distortion of lower symmetry was looked for, except any that an order of spins or orbitals brings, so the crystal may be unstable against one.", "The hull is built from a list of measured and predicted phases of these elements, in the same method. Most of those were relaxed by a learned potential and then loosely by DFT, which in a few left the potential's cell as it was.", "In our tests the cohesive energies of 22 transition metals missed by 0.4 eV per atom on average, and a compound carries its elements' errors in proportion.", "The states at the Fermi level are averaged over about 0.1 eV.", "A label such as Ru1 counts that element's sites, in the structure's order.", "The formation energy is relative to hcp Y (ferromagnetic in r²SCAN, unlike the real metal; the moments lower that metal by about 40 meV per Y atom), hcp Ru and fcc Pd (ferromagnetic in r²SCAN, unlike the real metal; the moments lower that metal by about 10 meV per Pd atom)."], "values": {"formation_energy_eV_per_atom": -0.478, "energy_above_hull_meV_per_atom": 18, "cohesive_energy_eV_per_atom": 5.41, "band_gap_eV": 0.0, "states_at_fermi_level_per_eV_per_atom": 0.49, "unenhanced_sommerfeld_coefficient_mJ_per_K2_per_mol_of_atoms": 1.15, "density_g_per_cm3": 7.98, "volume_Å3_per_atom": 19.89, "magnetic_order": "none", "dimensions_of_bonding": 3, "is_polar": false, "nearest_neighbours_Å": {"Y–Ru": 2.94, "Y–Pd": 2.98}, "neighbours": {"Y": "6 Ru (4 at 2.94 and 2 at 2.98 Å), 2 Pd at 2.98 Å and 6 Y (1 at 3.35, 4 at 3.42 and 1 at 3.48 Å)", "Ru1": "8 Y at 2.94 Å and 6 Ru (2 at 3.41 and 4 at 3.42 Å)", "Ru2": "8 Y at 2.98 Å, 2 Ru at 3.41 Å and 4 Pd at 3.42 Å", "Ru3": "8 Y at 2.94 Å, 2 Pd at 3.41 Å and 4 Ru at 3.42 Å", "Pd": "8 Y at 2.98 Å and 6 Ru (2 at 3.41 and 4 at 3.42 Å)"}, "lowest_mixture_of_other_formulas": [{"formula": "Y2RuPd", "space_group": "P4/mmm", "share_of_atoms": 0.5, "formation_energy_eV_per_atom": -0.666, "structure_is_from": "OQMD"}, {"formula": "Y3Ru2", "space_group": "I4/mmm", "share_of_atoms": 0.312, "formation_energy_eV_per_atom": -0.331, "structure_is_by_analogy": true}, {"formula": "YRu2", "space_group": "P6_3/mmc", "share_of_atoms": 0.188, "formation_energy_eV_per_atom": -0.314, "structure_is_from": "the Materials Project"}], "energy_above_that_mixture_meV_per_atom": 18}, "structure": {"cell": {"a": 4.83, "c": 6.823}, "sites": [["Y", "4i", 0, 0.5, 0.2452], ["Ru", "1a", 0, 0, 0], ["Ru", "1b", 0, 0, 0.5], ["Ru", "1c", 0.5, 0.5, 0], ["Pd", "1d", 0.5, 0.5, 0.5]], "relaxed_in": "r²SCAN", "before_relaxation": {"source": "a calculated one from the Alexandria database", "space_group": "P4/mmm", "cell": {"a": 4.862, "c": 6.85}, "sites": [["Y", "4i", 0, 0.5, 0.2444], ["Ru", "1a", 0, 0, 0], ["Ru", "1b", 0, 0, 0.5], ["Ru", "1c", 0.5, 0.5, 0], ["Pd", "1d", 0.5, 0.5, 0.5]]}}, "notes_on_the_results": {"notes": ["Another structure of this formula, one built by analogy with a form of Y₄PdAg₃, in space group P4/mmm too but with its atoms arranged differently, lies 6 meV per atom below the crystal. That structure has a formation energy of −0.483 eV per atom and 19.9 Å³ per atom, and is listed with 8 atoms in its primitive cell. On its own mesh of k-points, that structure's gap is zero in r²SCAN.", "No lower state came from starting with parallel or opposed spins."]}, "run_times": {"relaxation_and_ground_state": ["The learned potential PET-MAD, first guess at the structure, which DFT may not use (8 atoms): 14 s on 4 vCPUs (AMD EPYC).", "r²SCAN single point, 11 runs: from 6 s (8 atoms, 192 k-points, light settings) to 36 s (16 atoms, 5×5×5 k-mesh, spin-polarised, light settings) on 4 vCPUs (AMD EPYC), summing to 3.2 min.", "r²SCAN single point (16 atoms, 96 k-points, spin-polarised, light settings): 12 s on 16 vCPUs (AMD EPYC).", "r²SCAN relaxation (8 atoms, 256 k-points, 4 steps): 12 s on 4 vCPUs (AMD EPYC).", "r²SCAN relaxation (8 atoms, 500 k-points, 4 steps): 9 s on 16 vCPUs (AMD EPYC).", "r²SCAN single point with band energies (8 atoms, 256 k-points, bands at 149 k-points): 18 s on 4 vCPUs (AMD EPYC).", "Together these used 21 vCPU-minutes."]}}